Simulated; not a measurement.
{"fragment": "CH2C(CH2)N", "formula": "C3H4N", "face": "HfN(100)", "about": "Part of a network of reactions for the thermal atomic layer deposition of HfN on itself. The slab was cut from the crystal at rev-vdW-DF2's lattice (a = 4.529 Å), and is 6.9 Å thick, with its lowest 50% of atoms held and Hf and N outermost. In rev-vdW-DF2 it had the lowest surface energy of 6 endings with the film's own formula, of 6 low-index faces that aren't polar, each in its smallest cell. In rev-vdW-DF2's tests of this slab with Cl, CO and an adatom, a finer k-mesh than the energies' moved an energy of adsorption by up to 0.02 eV (1.1%), a wider cell (where the site was the same) by 0.01 eV (0.6%), and more held layers by 0.07 eV (3.0%), where the percentages are of those energies' mean size. Its low work function can bring the program's warning of density in the vacuum, but 7.5 Å more vacuum moved the energies of NH₃, NH₂ and Br by at most 0.001 eV (0.1% of their binding). Vibrations are taken on a rigid slab, so by the reduced mass the stretch of a bond to one of its N, other than H's, can be a quarter or more too low.", "method": "Plane-wave PAW DFT. rev-vdW-DF2 made the structures and vibrations, from starts that learned potentials proposed, and r²SCAN+rVV10, optB88-vdW and RPBE are single points on those structures. optB88-vdW is close kin to rev-vdW-DF2, so their agreement shows little, and RPBE has no dispersion, so it binds large fragments too weakly. A star marks what is adsorbed. Each fragment is alone in its cell on a clean face, where a film that grows is crowded and rough. Energies are electronic, with no zero-point energy unless they say so. The slab is Hf40N40, with its lowest 40 atoms held, in a cell of 1.03 nm² by 22.5 Å, with a dipole correction. Its k-mesh is 2×2 shifted for structures and 3×3 for energies, which are extrapolated from a Gaussian smearing of 0.2 eV. Each energy had a search for lower electronic states. rev-vdW-DF2's also tested for a magnet, and the other methods have spin only where it found one. Free molecules and solids were relaxed in rev-vdW-DF2 too, in cells and meshes of their own, and each method has one cutoff for them and the slab. Atoms count as bonded within 1.22 times the sum of their covalent radii plus 0.1 Å, and hollows of different stacking aren't told apart. Wavenumbers are with the slab held still, so by the reduced mass the stretch of a bond to one of its atoms is too low, by up to about half where that atom is much the lighter.", "search": "The learned potential PET-MAD relaxed 112 starts, which were made by docking it at random sites. It then tried 64 changes to the lowest. Another learned potential relaxed 144 more starts. DFT relaxed 4 of the proposed structures.", "known_errors": ["Against 9 binding energies of H, O and small molecules on Ru, Rh and Ir, derived from measurements, the mean absolute error was 0.33 eV (29% of the mean size) in rev-vdW-DF2, 0.49 (43%) in r²SCAN+rVV10, 0.33 (29%) in optB88-vdW and 0.29 (25%) in RPBE. In rev-vdW-DF2, all of them were too strong. RPBE's error is mostly that of NH₃ and two alkanes, which it binds too weakly or not at all. In rev-vdW-DF2, 7 differences between them of over 0.2 eV (0.61 on average) were 25% off, and 100% had the right sign. So rev-vdW-DF2 missed our pass mark (0.2 eV and 25%, with differences under 50% off and 85% right in sign). Trends between faces are barely tested. No measured case had a halogen, a precursor or a large ligand, or was on Mo or a compound.", "A random 75 early fragments were searched again, about three times as hard and from another seed. In rev-vdW-DF2 that found a state over 0.1 eV lower (3% of a mean formation energy) in 6 of them, by at most 0.8 eV. The larger ones among them had had about 50 to 65 starts on PET-MAD, where later ones have 112."], "first_starts_that_became_something_else_on_PET-MAD": {"cyclo[C(CH2)CH2N]*": 6, "cyclo[C(N)CH2CH2]*": 1}, "formation_energy_eV": {"reaction": "3 CH4(g) + NH3(g) → CH2C(CH2)N* + 5.5 H2(g)", "rev-vdW-DF2": 2.12, "r²SCAN+rVV10": 2.01, "optB88-vdW": 1.78, "RPBE": 3.36, "range": "1.58 eV, 68% of their mean size (0.34 eV without RPBE)", "signs": "agree"}, "in_rev-vdW-DF2": {"bonded": "C to 1 Hf (×2); N to 2 Hf", "bonds_to_the_slab_Å": {"C1–Hf(s)": [2.44], "C5–Hf(s)": [2.44], "N8–Hf(s)": [2.24, 2.24]}, "own_bonds_Å": {"C1–H2": 1.1, "C1–H3": 1.1, "C1–C4": 1.46, "C4–C5": 1.46, "C5–H6": 1.1, "C5–H7": 1.1, "C4–N8": 1.35}, "bader_charge_e": -1.74, "bader_charges_e": {"C1": -0.39, "H2": -0.02, "H3": -0.02, "C4": 0.48, "C5": -0.39, "H6": -0.02, "H7": -0.02, "N8": -1.35}, "work_function_eV": {"clean": 2.87, "with_it": 3.54}, "d_band_centre_of_the_bonded_atoms_when_clean_eV": 1.44, "largest_move_of_a_slab_atom_Å": 0.34, "wavenumbers_cm-1": "152 174 180 317 320 414 477 532 593 651 679 790 868 884 972 1045 1236 1305 1406 1423 2931 2940 2995 3000", "poses_and_their_eV_above_it_on_the_structures_mesh": [["C to 1 Hf (×2); N to 2 Hf", 0.0], ["C to 1 Hf (×2); N to 1 Hf", 0.17], ["C to 1 Hf (×3); N to 1 Hf", 0.33]], "structure_Å": "C1 0.00 0.00 2.30; H2 0.22 -0.86 2.96; H3 0.63 0.86 2.56; C4 -1.42 0.33 2.20; C5 -2.36 -0.79 2.30; H6 -3.38 -0.48 2.56; H7 -2.02 -1.61 2.96; N8 -1.82 1.53 1.73; Hf(s) 0.60 -0.68 0.03; Hf(s) -2.44 -1.68 0.03; Hf(s) -3.35 1.36 0.10; Hf(s) -0.49 2.31 0.10"}, "run_times": ["a search for a fragment's poses with the learned potential PET-MAD (88 atoms): 412 s on 16 vCPUs (AMD EPYC).", "relaxations with a learned potential, and not DFT (88 atoms): 21 s on one shared H100.", "rev-vdW-DF2 relaxation of a slab, 5 runs (80 to 88 atoms): 41 to 188 s each on 16 vCPUs (AMD EPYC).", "rev-vdW-DF2 single point on a slab, with a search for lower electronic states, 3 runs (80 to 88 atoms): 29 to 457 s each on 16 vCPUs (AMD EPYC).", "r²SCAN+rVV10 single point on a slab, with a search for lower electronic states, 2 runs (80 to 88 atoms): 233 to 399 s each on 16 vCPUs (AMD EPYC, Intel Xeon).", "optB88-vdW single point on a slab, with a search for lower electronic states, 2 runs (80 to 88 atoms): 164 to 257 s each on 16 vCPUs (Intel Xeon).", "RPBE single point on a slab, with a search for lower electronic states, 2 runs (80 to 88 atoms): 51 to 117 s each on 16 vCPUs (AMD EPYC, Intel Xeon).", "rev-vdW-DF2 force constants of an adsorbate by finite differences in the DFT code, 2 runs (88 atoms): 950 to 1,517 s each on 16 vCPUs (Intel Xeon)."]}